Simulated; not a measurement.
{"formula": "TiPd4Au4", "space_group": "I4/mmm", "property": "relaxed structure and formation energy", "method": {"name": "r²SCAN", "program": "dft", "known_error": "On alloys and other crystals with few anions or none in our tests, it missed measured formation enthalpies by 0.05 eV per atom and volumes by 1.5% on average. Its competing phases and elements may have used any of our builds. Put on one zero, their energies agreed within 0.13 meV per atom in nine of ten, but about one magnetic run in fifty ended in another state."}, "notes": ["A learned potential took the relaxation's first steps, and DFT finished it. No distortion of lower symmetry was looked for, except any that an order of spins or orbitals brings, so the crystal may be unstable against one.", "The values with spin–orbit coupling rest on a further run, with no atom moved. All the others leave it out.", "The hull is built from a list of measured and predicted phases of these elements, in the same method. Most of those were relaxed by a learned potential and then loosely by DFT, which in a few left the potential's cell as it was.", "In our tests the cohesive energies of 22 transition metals missed by 0.4 eV per atom on average, and a compound carries its elements' errors in proportion.", "The states at the Fermi level are averaged over about 0.1 eV.", "The formation energy is relative to ω-Ti (lower in r²SCAN than its usual form), fcc Pd (ferromagnetic in r²SCAN, unlike the real metal; the moments lower that metal by about 10 meV per Pd atom) and fcc Au.", "Our list of phases has no other structure of this formula, so none was compared."], "structure": {"cell": {"a": 8.641, "c": 3.859}, "sites": [["Ti", "2a", 0, 0, 0], ["Pd", "8h", 0.3415, 0.3415, 0], ["Au", "8i", 0.3272, 0, 0]], "relaxed_in": "r²SCAN", "before_relaxation": {"source": "a guess, made by putting other elements into another crystal's structure, and relaxing or resizing it with learned potentials", "space_group": "I4/mmm", "cell": {"a": 8.661, "c": 3.877}, "sites": [["Ti", "2a", 0, 0, 0], ["Pd", "8h", 0.341, 0.341, 0], ["Au", "8i", 0.3266, 0, 0]]}}, "values": {"formation_energy_eV_per_atom": -0.354, "energy_above_hull_meV_per_atom": 0, "cohesive_energy_eV_per_atom": 4.22, "band_gap_eV": 0.0, "states_at_fermi_level_per_eV_per_atom": 0.26, "unenhanced_sommerfeld_coefficient_mJ_per_K2_per_mol_of_atoms": 0.6, "density_g_per_cm3": 14.54, "volume_Å3_per_atom": 16.01, "magnetic_order": "none", "formation_energy_with_spin_orbit_eV_per_atom": -0.364, "band_gap_with_spin_orbit_eV": 0.0, "states_at_fermi_level_with_spin_orbit_per_eV_per_atom": 0.27, "dimensions_of_bonding": 3, "is_polar": false, "nearest_neighbours_Å": {"Ti–Pd": 2.73, "Pd–Au": 2.78}, "neighbours": {"Ti": "8 Pd at 2.73 Å and 4 Au at 2.83 Å [cuboctahedron]", "Pd": "2 Ti at 2.73 Å, 4 Pd (2 at 2.74 and 2 at 2.95 Å) and 6 Au (4 at 2.78 and 2 at 2.95 Å) [cuboctahedron]", "Au": "6 Pd (4 at 2.78 and 2 at 2.95 Å), 1 Ti at 2.83 Å and 5 Au (4 at 2.86 and 1 at 2.99 Å) [cuboctahedron]"}, "shortest_distances_of_other_pairs_Å": {"Ti–Ti": 3.86}, "lowest_mixture_of_other_formulas": [{"formula": "TiPd3Au2", "space_group": "Cmmm", "share_of_atoms": 0.578, "formation_energy_eV_per_atom": -0.456, "structure_is_from": "Alexandria"}, {"formula": "Pd3Au8", "space_group": "C2/m", "share_of_atoms": 0.244, "formation_energy_eV_per_atom": -0.099, "structure_is_from": "Alexandria"}, {"formula": "TiPd6Au5", "space_group": "Cmmm", "share_of_atoms": 0.178, "formation_energy_eV_per_atom": -0.308, "structure_is_from": "Alexandria"}], "energy_above_that_mixture_meV_per_atom": -12}, "notes_on_the_results": {"notes": ["The relaxed crystal is itself among the listed phases, one built by analogy with a form of MnPd₄Au₄.", "No lower state came from starting with parallel or opposed spins.", "Its electrons could fill whole bands, but these overlap the next by at least 1.38 eV."]}, "run_times": {"relaxation_and_ground_state": ["The learned potential PET-MAD, first guess at the structure, which DFT may not use (9 atoms): 10 s on 4 vCPUs (AMD EPYC).", "r²SCAN single point, 7 runs (9 atoms): from 9 s (320 k-points, light settings) to 17 s (648 k-points) on 4 vCPUs (AMD EPYC), summing to 90 s.", "r²SCAN single point, 3 runs (18 atoms, spin-polarised, light settings): from 12 s (160 k-points) to 22 s (180 k-points) on 16 vCPUs (AMD EPYC), summing to 49 s.", "r²SCAN relaxation (9 atoms, 320 k-points, 5 steps): 9 s on 16 vCPUs (AMD EPYC).", "r²SCAN single point with band energies (9 atoms, 320 k-points, bands at 150 k-points): 8 s on 16 vCPUs (AMD EPYC).", "r²SCAN single point with density of states (9 atoms, 192 k-points, 1,536-point k-mesh for the density of states): 24 s on 4 vCPUs (AMD EPYC).", "r²SCAN+SOC single point with density of states (9 atoms, 192 k-points, 1,536-point k-mesh for the density of states): 31 s on 16 vCPUs (AMD EPYC).", "Together these used 34 vCPU-minutes."]}}